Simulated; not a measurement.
{"formula": "La6CS5", "space_group": "C2/m", "property": "Bader charges", "method": {"name": "r²SCAN, with Bader's analysis of the density", "program": "our DFT code", "known_error": "In our tests on over 100 crystals, our DFT code's and VASP's mean charges of an element differed by 0.01 e in the median, and by about 0.3 e at most, in perchlorates, where our DFT code's match a calculation with all the electrons."}, "notes": ["A Bader charge is not an oxidation state: in a salt it's usually smaller, and in an alloy it also counts how the atoms share the space.", "Our own script averages the atoms' charges, and gives any maximum of the density on a bond between two like atoms of a non-metal or metalloid to those atoms.", "Electrons between the atoms, as in an electride, count as an atom's unless the density has a maximum there."], "structure": {"cell": {"a": 7.158, "b": 12.385, "c": 7.167, "beta": 109.45}, "sites": [["La", "4i", 0.2326, 0, 0.7657], ["La", "8j", 0.2335, 0.1558, 0.2339], ["C", "2a", 0, 0, 0], ["S", "2d", 0, 0.5, 0.5], ["S", "4g", 0, 0.3335, 0], ["S", "4h", 0, 0.1712, 0.5]], "relaxed_in": "r²SCAN", "starting_structure": "a calculated one from the Alexandria database"}, "values": {"mean_charges_e": {"La": 1.62, "C": -2.14, "S": -1.51}, "mean_basin_volumes_Å3": {"La": 22.5, "C": 22.2, "S": 28.5}}, "ground_state": {"method": "r²SCAN", "program": "our DFT code", "energy_above_hull_meV_per_atom": 0, "magnetic_order": "none"}, "run_times": {"this_property": ["Our DFT code, r²SCAN single point with Bader charges (12 atoms, 288 k-points): 17 s on 16 vCPUs (AMD EPYC)."]}}